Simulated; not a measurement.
{"formula": "NpB2C", "space_group": "R-3m", "property": "a calculation that gave no result", "of": {"calculation": "a swap", "settings": {"elements": "metals"}}, "method": {"name": "a swap, for the crystal as relaxed in r²SCAN", "program": "dft"}, "notes": ["The remaining notes are on the crystal's structure and ground state.", "A partly filled 5f shell has several states in r²SCAN, and a calculation can end in one that is up to 0.1 eV per atom above the lowest, with another gap and another ranking of the magnetic orders. In our tests, r²SCAN's volumes for metals with moments on uranium, plutonium or americium ran from 6% too small to 15% too large.", "The ground state's moments on neptunium are the spins alone, without the orbital moments that spin–orbit coupling brings. The real moments on neptunium, and their order, may be quite different, and in many such metals they vanish.", "DFT can miss strong correlation in the 5f bands of neptunium, so the real states at the Fermi level may be quite different.", "r²SCAN can give a metal moments that are too large, or that the real one lacks, and can choose the wrong order."], "caution": "The crystal's structure or ground state is in some doubt; see the notes after the results.", "structure": {"cell": {"a": 6.566, "c": 10.968}, "sites": [["Np", "3a", 0, 0, 0], ["Np", "6c", 0, 0, 0.3133], ["B", "18g", 0.2739, 0, 0.5], ["C", "9d", 0.5, 0, 0.5]], "relaxed_in": "r²SCAN", "starting_structure": "a calculated one from the Materials Project"}, "ground_state": {"method": "r²SCAN", "program": "dft", "energy_above_hull_meV_per_atom": 0, "magnetic_order": "antiferromagnetic"}, "notes_on_the_results": {"notes": ["The calculation didn't finish.", "The remaining notes are on the crystal's structure and ground state.", "In its magnetic order, a distortion shifts atoms by up to 0.02 Å, which is averaged out in the structure that is given."]}, "run_times": {"this_calculation": ["The learned potential PET-OMat, relaxations of a supercell with an antisite pair (96 atoms, 9 defect positions): 2.4 min on 16 vCPUs (AMD EPYC).", "r²SCAN relaxation in a fixed cell, with its SCF unconverged, 5 runs (96 atoms, 18 k-points, spin-polarised): 15 to 38 min each on 16 vCPUs, summing to 2.3 h.", "r²SCAN relaxation in a fixed cell, 3 runs (96 atoms, 18 k-points, spin-polarised): from 3.5 h (9 steps) to 4.9 h (12 steps) on 32 vCPUs, summing to 13 h.", "r²SCAN single point, with its SCF unconverged, 2 runs (96 atoms, 18 k-points, spin-polarised): 17 to 25 min each on 16 vCPUs (AMD EPYC).", "r²SCAN single point, 2 runs (96 atoms, 18 k-points, spin-polarised): 46 to 86 min each on 32 vCPUs (Intel Xeon).", "r²SCAN single point, 2 runs (24 atoms, spin-polarised): 61 s (72 k-points) and 3.4 min (576 k-points) on 16 vCPUs.", "r²SCAN relaxation in a fixed cell, unfinished, 2 runs (96 atoms, 18 k-points, spin-polarised): 5.0 h each on 32 vCPUs (AMD EPYC).", "Together these used 854 vCPU-hours."]}}